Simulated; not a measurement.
{"formula": "YAu2In", "space_group": "Fm-3m", "property": "plasma frequency and Fermi velocity", "method": {"name": "r²SCAN", "program": "The DFT code and BoltzTraP2 26.3.1", "known_error": "In our tests on 28 metals, its plasma frequencies missed the measured ones by 13% in the median and were mostly too high, most of all in the magnets Fe and FeSn, at 1.7 and 2.6 times the measured."}, "notes": ["BoltzTraP2 interpolated the bands from 220 irreducible k-points. The sums over the Fermi surface are at 300 K, without spin–orbit coupling. The plasma frequency is Drude's, unscreened. All electrons are taken to have one mean free path λ, which isn't calculated. Correlations that make electrons heavier are left out."], "structure": {"cell": {"a": 6.951}, "sites": [["Y", "4a", 0, 0, 0], ["Au", "8c", 0.25, 0.25, 0.25], ["In", "4b", 0.5, 0.5, 0.5]], "relaxed_in": "r²SCAN", "starting_structure": "a measured one from the Crystallography Open Database"}, "values": {"plasma_frequency_eV": 6.54, "rms_fermi_velocity_1e5_m_per_s": 9.4, "resistivity_times_mean_free_path_1e-16_ohm_m2": 11.6}, "ground_state": {"method": "r²SCAN", "program": "dft", "energy_above_hull_meV_per_atom": 0, "magnetic_order": "none"}, "run_times": {"this_property": ["r²SCAN single point with band energies, 5 runs (4 atoms, 8×8×8 k-mesh): from 5 s (bands at 45 k-points) to 13 s (bands at 320 k-points) on 4 vCPUs, summing to 41 s.", "BoltzTraP2, band interpolation and Boltzmann transport, 3 runs (4 atoms, 4 bands): from 8 s (45 irreducible k-points) to 8 s (220 irreducible k-points) on 4 vCPUs (Intel Xeon), summing to 24 s.", "Together these used 4.3 vCPU-minutes."]}}